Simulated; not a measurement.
{"title": "Infrared bands before and after a step. BCl₃(g) → BCl₂* + Cl*, at the two atoms of one dimer (bare Si and bare Si) on otherwise H-covered Si(001)-2×1", "sort": "dissociative adsorption", "process": "epitaxy on Si from the vapour, or its doping, pretreatment or contamination", "equation": "BCl₃(g) → BCl₂* + Cl*", "surface": "H-covered Si(001)-2×1: rows of dimers, eight to a cell. Each dangling bond bears H, except at the reacting site. The site is the two atoms of one dimer (Si and Si), which are bare. What it costs to uncover a site isn't counted. In the equation, * marks a group on the surface.", "molecules": ["boron trichloride"], "series": [{"series": "dissociative adsorption, as the reaction changes (crystal: Si; face: (001)-2×1; cover of the other sites: H; at the two atoms of one dimer (bare Si and bare Si))", "what_changes": "the reaction", "here": "BCl₃(g) → BCl₂* + Cl*"}, {"series": "dissociative adsorption, as the crystal changes (reaction: BCl₃(g) → BCl₂* + Cl*; face: (001)-2×1; cover of the other sites: H; site: the two atoms of one dimer)", "what_changes": "the crystal", "here": "Si, at the two atoms of one dimer (bare Si and bare Si)"}, {"series": "dissociative adsorption, as the face changes (reaction: BCl₃(g) → BCl₂* + Cl*; crystal: Si; cover of the other sites: H)", "what_changes": "the face", "here": "(001)-2×1, at the two atoms of one dimer (bare Si and bare Si)"}, {"series": "dissociative adsorption, as the cover of the other sites changes (reaction: BCl₃(g) → BCl₂* + Cl*; crystal: Si; face: (001)-2×1; at the two atoms of one dimer (bare Si and bare Si))", "what_changes": "the cover of the other sites", "here": "H"}, {"series": "dissociative adsorption, as the site changes (reaction: BCl₃(g) → BCl₂* + Cl*; crystal: Si; face: (001)-2×1; cover of the other sites: H)", "what_changes": "the site", "here": "at the two atoms of one dimer (bare Si and bare Si)"}, {"series": "dissociative adsorption, as the site's atoms change (reaction: BCl₃(g) → BCl₂* + Cl*; crystal: Si; face: (001)-2×1; cover of the other sites: H; site: the two atoms of one dimer)", "what_changes": "the site's atoms", "here": "at the two atoms of one dimer (bare Si and bare Si)"}], "method": {"structures": "The slab has 7 atomic layers, and was built at the bulk's r²SCAN+rVV10 lattice constants. Its lowest two layers are held, as is the underside's ending of H. The top's reconstruction and cover were chosen, and weren't tested against others. A learned potential (or in a few steps a rule) proposed the step's product, and r²SCAN+rVV10 in our DFT code relaxed it and the surface before the step. Lower forms may exist. The periodic cell is 15.37 by 15.37 Å at 90°, with about 10 Å of vacuum along z. For this record each method relaxed all but the 64 held atoms again, in that same cell, by our quasi-Newton optimiser on VASP's forces, to 0.015 eV/Å unless a doubt says otherwise.", "dft": "Plane-wave PAW DFT in VASP 6.6.1, with a cutoff of 520 eV, the single k-point (0.25, 0.25), Gaussian smearing of 0.02 eV, a dipole correction, and no spin unless a note says so. A value is r²SCAN+rVV10's unless it names another method.", "vibrations": "Each method's force constants are from central differences of its forces, at ±0.03 Å, or ±0.015 Å for an H on C, N, O, F or another H. Only the atoms whose positions are listed move: the added and the reacting groups, some other groups whose bond to H the step stretches, shortens or turns, and some of the atoms that hold them. The others are held in place, and atoms that a translation of the slab relates share their constants.", "bands": "A band gathers nearby modes with one assignment, and gives their summed intensity and their mean wavenumber, weighted by the intensities of r²SCAN+rVV10's modes. Another method's modes, and those with every moving H replaced by D, are matched by overlap, and left out where that is poor. Modes under 300 cm⁻¹ aren't given, nor the slab's own, nor most that are dark because like groups move out of phase. A band's coupling is the kinetic energy that the held neighbours would have as free masses, as a share of its own. It's stated from 4%, where the band is less sure, and the band is left out from 8%, or from 30% for a ligand's own motion. Some that are given still lie among the slab's own phonons, and would mix with them.", "assignments": "Our code makes the assignments, by each bond's share of the potential energy and the bends' kinetic energies. Shares are rough for bends, and for bonds in a ring or a bridge, so a name with a share under half is unsure too. “On” lists a group's bonded neighbours, and a dash says nothing of a bond's order. Symmetric and antisymmetric compare a bridge's bonds to like atoms, and otherwise the like bonds of the atom that is named first. A skeletal bend changes the directions of the named atom's bonds to heavy atoms. Its share is scaled down above 1100 cm⁻¹, where such motion is mostly recoil. A force constant is the Cartesian one between the bond's two atoms, along the bond, and not a valence one.", "intensities": "An intensity is the usual double-harmonic one, per mole of cells, for only the named directions of the field. The normal one is from the slope of the whole cell's dipole, so it includes the slab's screening, and is that for a field in the vacuum. That slope is found from the forces in fields of ±0.1 V/Å. The in-plane one sums both directions, from PBEsol's Born charges by perturbation theory, with no dipole correction. These are rough on so few k-points, and what their sum misses zero by is taken off the slab's own heavy atoms. "}, "known_errors": ["Against 31 measured bands of groups on semiconductors, r²SCAN+rVV10's wavenumbers (with anharmonicity for stretches of H, and otherwise harmonic) are a median 0.6% off, or 12 cm⁻¹, with 12 too high. 30 are within 6%, and the worst is 7% off. Of 23 differences of 20 cm⁻¹ or more between like bands, 23 have the right sign, and their median error is 30%. That passed our marks, which were a median of 2.5%, nine in ten within 6%, four signs in five, and differences to 50%.", "Intensities weren't checked on surfaces. In 21 measured bands of 8 small gases, r²SCAN+rVV10's are a median 18% off, and lie between 0.7 and 1.6 times the measured ones, which are themselves unsure by 10 to 20%.", "On 10 structures, letting one more shell of atoms move moved the bands above 1200 cm⁻¹ by a median of under 0.1% (at most 0.9%), and moved or split the lower ones by a median 0.7% (at most 7.4%). The former's intensities of over 10 km/mol changed by a median of under 1% (at most 87%).", "On 10 structures, a cutoff of 800 eV with finer grids (or on a metal a finer k-mesh and semicore shells) moved the bands above 1200 cm⁻¹ by a median 0.4% (at most 0.9%), and moved or split the lower ones by a median 0.2% (at most 2.1%). The former's intensities of over 10 km/mol changed by a median 3% (at most 25%).", "Wavenumbers are unscaled, and are for this one structure at rest, with its periodic images moving in phase. Overtones, Fermi resonances, line widths, temperature, other conformers and sites, and coupling to groups that are held are all left out."], "after_the_step": {"moving_atoms": "BSi₂Cl₃", "modes_given": "5 of 18", "bands": [{"assignment": "antisymmetric B–Cl stretch of Cl on B", "at": "Cl161 Cl162", "modes": 1, "harmonic_per_cm": {"r²SCAN+rVV10": 886, "rev-vdW-DF2": 868, "PBEsol": 893}, "normal_intensity_km_per_mol": {"r²SCAN+rVV10": 29, "rev-vdW-DF2": 23, "PBEsol": 15}, "in_plane_intensity_km_per_mol": {"PBEsol": 190}, "bond_Å": {"r²SCAN+rVV10": 1.746, "rev-vdW-DF2": 1.754, "PBEsol": 1.745}, "force_constant_eV_per_Å2": 17.4}, {"assignment": "B–Cl stretch of Cl on B", "at": "Cl162", "share_percent": 51, "mixed_with": "Si–B stretch of B on two Cl and Si (38%)", "modes": 1, "harmonic_per_cm": {"r²SCAN+rVV10": 857, "rev-vdW-DF2": 836, "PBEsol": 847}, "normal_intensity_km_per_mol": {"r²SCAN+rVV10": 37, "rev-vdW-DF2": 38, "PBEsol": 48}, "in_plane_intensity_km_per_mol": {"PBEsol": 190}, "bond_Å": {"r²SCAN+rVV10": 1.751, "rev-vdW-DF2": 1.758, "PBEsol": 1.749}, "force_constant_eV_per_Å2": 16.9}, {"assignment": "Si–Cl stretch of Cl on Si", "at": "Cl160", "modes": 1, "harmonic_per_cm": {"r²SCAN+rVV10": 524, "rev-vdW-DF2": 501, "PBEsol": 515}, "normal_intensity_km_per_mol": {"r²SCAN+rVV10": 18, "rev-vdW-DF2": 16, "PBEsol": 17}, "in_plane_intensity_km_per_mol": {"PBEsol": 17}, "bond_Å": {"r²SCAN+rVV10": 2.082, "rev-vdW-DF2": 2.102, "PBEsol": 2.087}, "force_constant_eV_per_Å2": 13.2}, {"assignment": "symmetric B–Cl stretch of Cl on B", "at": "Cl161 Cl162", "share_percent": 37, "mixed_with": "motion of the slab's own bonds (32%); Si–B stretch of B on two Cl and Si (29%)", "modes": 1, "harmonic_per_cm": {"r²SCAN+rVV10": 451, "rev-vdW-DF2": 438, "PBEsol": 443}, "normal_intensity_km_per_mol": {"r²SCAN+rVV10": 1.5, "rev-vdW-DF2": 1.2, "PBEsol": 1.1}, "in_plane_intensity_km_per_mol": {"PBEsol": 1.4}, "bond_Å": {"r²SCAN+rVV10": 1.748, "rev-vdW-DF2": 1.756, "PBEsol": 1.746}, "force_constant_eV_per_Å2": 17.2}, {"assignment": "skeletal bend at B on two Cl and Si", "at": "B159", "share_percent": 35, "mixed_with": "skeletal bend at Si on B and three Si (28%); motion of the slab's own bonds (27%)", "modes": 1, "harmonic_per_cm": {"r²SCAN+rVV10": 426, "rev-vdW-DF2": 409, "PBEsol": 412}, "normal_intensity_km_per_mol": {"r²SCAN+rVV10": 0.5, "rev-vdW-DF2": 0.5, "PBEsol": 0.5}, "in_plane_intensity_km_per_mol": {"PBEsol": 9.3}}], "agreement": "rev-vdW-DF2's wavenumbers lie a mean 3.1% below r²SCAN+rVV10's, and it agrees on the order of 4 of 4 pairs of bands 20 to 200 cm⁻¹ apart. PBEsol's wavenumbers lie a mean 1.4% below r²SCAN+rVV10's, and it agrees on the order of 4 of 4 pairs of bands 20 to 200 cm⁻¹ apart.", "positions_Å": "Si11 8.40 7.68 13.69; Si12 10.81 7.71 13.73; B159 11.56 7.65 15.59; Cl160 7.59 7.71 15.61; Cl161 10.96 6.50 16.76; Cl162 12.85 8.74 16.05"}, "notes": ["No bands were calculated before the step, where the reacting site has only bare atoms."], "run_times": ["r²SCAN+rVV10 relaxation in VASP, after a rough warm-up in PBEsol (162 atoms): 1,131 s on 32 vCPUs (AMD EPYC).", "r²SCAN+rVV10 force constants and dipole derivatives by finite differences in VASP, after a rough warm-up in PBEsol, 2 runs (162 atoms): 5,083 to 7,224 s each on 32 vCPUs (Intel Xeon).", "r²SCAN+rVV10 forces in two fields along the normal in VASP, after a rough warm-up in PBEsol (162 atoms): 1,011 s on 32 vCPUs (AMD EPYC).", "rev-vdW-DF2 relaxation in VASP, after a rough warm-up in PBEsol (162 atoms): 1,941 s on 16 vCPUs (Intel Xeon).", "rev-vdW-DF2 force constants and dipole derivatives by finite differences in VASP, after a rough warm-up in PBEsol (162 atoms): 15,581 s on 16 vCPUs (AMD EPYC).", "rev-vdW-DF2 forces in two fields along the normal in VASP, after a rough warm-up in PBEsol (162 atoms): 1,090 s on 16 vCPUs (AMD EPYC).", "PBEsol relaxation in VASP, after a rough warm-up in PBEsol (162 atoms): 840 s on 16 vCPUs (AMD EPYC).", "PBEsol force constants and dipole derivatives by finite differences in VASP, after a rough warm-up in PBEsol (162 atoms): 6,409 s on 16 vCPUs (Intel Xeon).", "PBEsol Born charges by perturbation theory in VASP, after a rough warm-up in PBEsol (162 atoms): 3,199 s on 16 vCPUs (AMD EPYC).", "PBEsol forces in two fields along the normal in VASP, after a rough warm-up in PBEsol (162 atoms): 637 s on 16 vCPUs (AMD EPYC)."]}